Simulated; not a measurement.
{"step": "RuCl* + H* → Ru* + HCl*", "face": "Ru(0001)", "about": "Part of a network of reactions for the thermal atomic layer deposition of Ru on itself. The slab was cut from the crystal at rev-vdW-DF2's lattice (a = 2.711, c = 4.276 Å), and is 6.4 Å thick, with its lowest 50% of atoms held. In rev-vdW-DF2's tests of this slab with Cl, CO and an adatom, a finer k-mesh than the energies' moved an energy of adsorption by up to 0.01 eV (0.5%), a wider cell (where the site was the same) by 0.01 eV (0.6%), and more held layers by 0.07 eV (3.3%), where the percentages are of those energies' mean size.", "method": "Plane-wave PAW DFT in our DFT code. rev-vdW-DF2 made the structures and vibrations, from starts that learned potentials proposed, and r²SCAN+rVV10, optB88-vdW and RPBE are single points on those structures. optB88-vdW is close kin to rev-vdW-DF2, so their agreement shows little, and RPBE has no dispersion, so it binds large fragments too weakly. A star marks what is adsorbed. Each fragment is alone in its cell on a clean face, where a film that grows is crowded and rough. Energies are electronic, with no zero-point energy unless they say so. The slab is Ru64, with its lowest 32 atoms held, in a cell of 1.02 nm² by 22.5 Å, with a dipole correction. Its k-mesh is 2×2 shifted for structures and 3×3 shifted for energies, which are extrapolated from a Gaussian smearing of 0.2 eV. Each energy had a search for lower electronic states. rev-vdW-DF2's also tested for a magnet, and the other methods have spin only where it found one. Wavenumbers are with the slab held still, so by the reduced mass the stretch of a bond to one of its atoms is too low, by up to about half where that atom is much the lighter. Reactants and products are each at their lowest found, and apart, from runs that aren't among those timed here. Atoms count as bonded within 1.22 times the sum of their covalent radii plus 0.1 Å, and hollows of different stacking aren't told apart.", "search": "The learned potential PET-MAD began 36 scans and 80 guesses with the bonds half made, and refined the lowest. Another learned potential climbed from 32 copies of the lowest tops. DFT tried 2 of the lowest paths, and a lower one may exist. Moves between sites and conformers are taken to be faster than the step. One calculator jumped between all these structures, which is the likely cause of any warning on its trajectory's energy.", "known_errors": ["Against 15 barriers of small molecules on Ru, Rh, Ir and NiAl, derived from measurements (three are those of functionals that match molecular beams, one of them RPBE), the mean absolute error was 0.41 eV (46% of the mean size) in rev-vdW-DF2, 0.50 (55%) in r²SCAN+rVV10, 0.35 (39%) in optB88-vdW and 0.16 (18%) in RPBE. On average rev-vdW-DF2 put the 7 from the gas 0.56 eV (77%) too low, the 5 splittings on the surface 0.29 eV (31%) too low and the 3 recombinations 0.28 eV (22%) too high. In rev-vdW-DF2, 29 differences between them of over 0.2 eV (0.87 on average) were 58% off, and 86% had the right sign. So rev-vdW-DF2 missed our pass mark (0.2 eV and 25%, with differences under 50% off and 85% right in sign). RPBE met it. Trends between faces are barely tested. No measured case had a halogen, a precursor or a large ligand, or was on Mo or a silicide.", "In all 26 whole reactions that were checked against tabulated enthalpies (of metal halides, carbonyls and RuO₄), all four methods put the way from the gaseous precursor to the film too far uphill, by a mean 1.6 to 1.9 eV a molecule (47% to 57% of the mean size). Their spread doesn't show this error, and how it's shared among the steps is unknown.", "A random 162 steps were searched again on PET-MAD alone, about three times as hard and from another seed. In rev-vdW-DF2 its top was over 0.1 eV lower (about 14% of a typical barrier) in 24, and that much higher in 11. Only 10 of the lower ones were converged saddles that lead to the products, and those were at most 0.5 eV lower.", "As a test of the program alone, VASP made r²SCAN+rVV10 single points on the same structures for 1099 steps of smaller fragments without spin. Its barriers differed from our DFT code's by a mean 0.004 eV (0.6% of their mean size), and by at most 0.03."], "outcome": "On the lowest proposed path DFT couldn't converge this step's saddle, so the barrier is only an estimate, which may be too high or too low. The top is no stationary point: DFT relaxed it with its reacting coordinates held where PET-MAD's path was highest, and with springs on any other bond within the adsorbate that was about to part. ", "reaction_energy_eV": {"rev-vdW-DF2": 1.87, "r²SCAN+rVV10": 2.01, "optB88-vdW": 1.85, "RPBE": 2.0, "range": "0.16 eV, 8% of their mean size (0.16 eV without RPBE)", "signs": "agree"}, "in_rev-vdW-DF2": {"apart": {"RuCl*": "Ru to 3 Ru", "H*": "H to 3 Ru", "Ru*": "Ru to 3 Ru", "HCl*": "Cl to 1 Ru"}, "at_the_top": {"bonds_to_the_slab_Å": {"Ru1–Ru(s)": [2.38, 2.38, 2.38]}, "own_bonds_Å": {"Cl2–H3": 1.3}, "bader_charge_e": -0.11, "bader_charges_e": {"Ru1": -0.02, "Cl2": -0.33, "H3": 0.24}, "work_function_eV": {"clean": 5.3, "with_it": 5.21}, "d_band_centre_of_the_bonded_atoms_when_clean_eV": -1.46, "largest_move_of_a_slab_atom_Å": 0.16, "wavenumbers_cm-1": "348i 282i 18 29 55 112 116 212 2617", "structure_Å": "Ru1 0.00 0.00 1.72; Cl2 -3.51 2.07 3.56; H3 -3.88 2.16 2.32; Ru(s) -1.47 -0.87 0.06; Ru(s) 1.48 -0.86 0.06; Ru(s) 0.02 1.70 0.06"}}, "notes": ["In RPBE the top lies below the reactants or the products, so the barrier is only the rise to the higher of those."], "run_times": ["a search for a fragment's poses with the learned potential PET-MAD (66 atoms): 102 s on 16 vCPUs (AMD EPYC).", "a search for a step's saddles with the learned potential PET-MAD (67 atoms): 3,051 s on 16 vCPUs (AMD EPYC).", "rev-vdW-DF2 search for a saddle and its ends in our DFT code, with the learned potential PET-MAD choosing the steps (67 atoms): 3,041 s on 16 vCPUs (AMD EPYC).", "rev-vdW-DF2 relaxation of a slab in our DFT code (64 atoms): 29 s on 16 vCPUs (AMD EPYC).", "rev-vdW-DF2 single point on a slab in our DFT code, with a search for lower electronic states, 3 runs (64 to 67 atoms): 16 to 325 s each on 16 vCPUs (AMD EPYC).", "r²SCAN+rVV10 single point on a slab in our DFT code, with a search for lower electronic states, 2 runs (64 to 67 atoms): 130 to 200 s each on 16 vCPUs (AMD EPYC).", "optB88-vdW single point on a slab in our DFT code, with a search for lower electronic states, 2 runs (64 to 67 atoms): 32 to 95 s each on 16 vCPUs (AMD EPYC).", "RPBE single point on a slab in our DFT code, with a search for lower electronic states, 2 runs (64 to 67 atoms): 24 to 56 s each on 16 vCPUs (AMD EPYC).", "searches for saddles and their ends with a learned potential, and not DFT (67 atoms): 31 s on one shared H100.", "rev-vdW-DF2 force constants of an adsorbate by finite differences in our DFT code (67 atoms): 295 s on 16 vCPUs (AMD EPYC)."]}